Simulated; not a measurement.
{"formula": "KAgMn2Br6", "space_group": "C2/c", "property": "orbital make-up of the electronic states", "method": {"name": "r²SCAN+U+rVV10 (U = 1.7 eV on Mn), with Löwdin's projections of the states", "program": "our DFT code", "known_error": "In our tests on eleven compounds of Cr to Ni, VASP's U, which acts on other orbitals than our DFT code's, gave the d states 1 to 9 points more of the valence edge, in one made the lowest empty state another band's, and moved the d states' centre up by up to 0.4 eV and the anion's p down by up to 0.6 in the five where those were compared, while another choice of orbitals often changes a share by 10 to 60% of itself."}, "notes": ["Our DFT code projects the states on free atoms' orbitals, made orthogonal by Löwdin's method, and our own script averages over energy, so counts and shares are approximate.", "A shell's centre is the mean energy of the middle 80% of its filled states, over all its element's atoms, and its marks are the means around their 10% and 90% points. Its count includes its share of the bonds, so a formally empty shell has one too.", "Energies are from the valence-band top, and states are counted down to −12 eV, or −17 for K 3p and Br 4p. A shell may have gaps between its marks, so its centre is a mean and needn't be a level. Weight in a distant band can pull a mark far out, and the centre too.", "The U lowers the filled states of the shell that it acts on and raises the empty ones, so these figures depend on its size.", "The shares of the highest filled and the lowest empty state are means over any states that are degenerate with them. Those within 0.3 eV can differ, since a flatter band nearby can outweigh that state.", "These states are calculated without spin–orbit coupling, which would split Br 4p.", "The remaining notes are on the crystal's structure and ground state.", "In our tests on five chlorides and bromides, the gap in r²SCAN with a U was up to 1.5 eV too narrow.", "r²SCAN+U+rVV10 can choose the wrong magnetic order, or give one to a crystal that really has none."], "caution": "Some of these results are doubtful; see the notes after them.", "values": {"filled_shells": {"K 3p": {"electrons_per_atom": 6.0, "centre_eV": -12.26, "lower_mark_eV": -12.3, "upper_mark_eV": -12.2}, "Ag 4d": {"electrons_per_atom": 9.9, "centre_eV": -1.97, "lower_mark_eV": -3.1, "upper_mark_eV": -0.5}, "Mn 3d": {"electrons_per_atom": 5.2, "centre_eV": -3.38, "lower_mark_eV": -4.2, "upper_mark_eV": -1.3}, "Br 4p": {"electrons_per_atom": 5.6, "centre_eV": -2.04, "lower_mark_eV": -3.8, "upper_mark_eV": -0.7}}, "shares_within_0.3_eV_of_the_valence_band_top_percent": {"Br 4p": 57, "Ag 4d": 33, "Mn 3d": 5, "the rest": 4}, "shares_within_0.3_eV_of_the_conduction_band_bottom_percent": {"Mn 3d": 9, "Br 4p": 8, "Ag 4d": 1, "the rest": 82}, "shares_of_the_highest_filled_state_percent": {"Br 4p": 61, "Ag 4d": 29, "Mn 3d": 6, "the rest": 4}, "shares_of_the_lowest_empty_state_percent": {"Br 4p": 6, "Mn 3d": 3, "Ag 4d": 1, "the rest": 90}}, "structure": {"cell": {"a": 14.282, "b": 12.227, "c": 7.75, "beta": 110.48}, "sites": [["K", "4e", 0, 0.1433, 0.25], ["Ag", "4e", 0, 0.7809, 0.25], ["Mn", "8f", 0.1886, 0.4349, 0.2274], ["Br", "8f", 0.1251, 0.0613, 0.6566], ["Br", "8f", 0.1401, 0.2559, 0.0649], ["Br", "8f", 0.121, 0.4117, 0.4932]], "relaxed_in": "r²SCAN+U+rVV10 (U = 1.7 eV on Mn)", "starting_structure": "a calculated one from the Alexandria database"}, "ground_state": {"method": "r²SCAN+U+rVV10", "program": "our DFT code", "energy_above_hull_meV_per_atom": 95, "magnetic_order": "antiferromagnetic"}, "notes_on_the_results": {"notes": ["The highest energy at which K 3p holds most of the states is −12.18 eV, and the next band begins 7.70 eV above that.", "The rest of the states lies in shells that aren't named, such as most elements' outer s, or in no orbital, as between the atoms. At the conduction-band bottom it is so large that the named shells are a poor description. Most metals' empty p shells aren't projected on, so their neighbours' counts and shares take in part of that weight.", "The remaining notes are on the crystal's structure and ground state.", "The crystal's relaxation moved far from the starting structure."]}, "run_times": {"this_property": ["Our DFT code, r²SCAN+U+rVV10 single point with density of states (20 atoms, 36 k-points, 288-point k-mesh for the density of states, spin-polarised): 6.3 min on 16 vCPUs (Intel Xeon)."]}}